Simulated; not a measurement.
{"formula": "GdPdP", "space_group": "P6_3/mmc", "property": "Raman spectrum", "method": {"name": "harmonic modes at Γ, from force constants by displacements in r²SCAN", "program": "The DFT code, with our own scripts for the modes and their symmetries", "known_error": "In our tests on 8 metals, half of 23 measured Raman lines were met within 2.1%, but three were 13 to 15% off."}, "notes": ["Only a few kinds of bond are examined in naming a mode's motion, so it may also stretch others.", "The lines' areas aren't calculated.", "Scattering by magnons is left out.", "The k-points can move a metal's low modes far: in our tests a denser mesh raised one by half in one metal, and made a large imaginary one real in another.", "The remaining notes are on the crystal's structure and ground state.", "r²SCAN can choose the wrong magnetic order in a metal."], "caution": "Some of these results are doubtful; see the notes after them.", "structure": {"cell": {"a": 4.168, "c": 7.653}, "sites": [["Gd", "2a", 0, 0, 0], ["Pd", "2c", "1/3", "2/3", 0.25], ["P", "2d", "1/3", "2/3", 0.75]], "relaxed_in": "r²SCAN", "starting_structure": "a calculated one from the Materials Project"}, "values": {"lines_allowed_by_symmetry": 2, "strongest_line_cm-1": null, "strongest_line_percent_of_area": null, "strongest_line_efficiency_1e-9_per_cm_per_sr": null, "total_efficiency_1e-9_per_cm_per_sr": null, "lines": [{"frequency_cm-1": 92, "symmetry": "E2g", "kinetic_energy_and_motion": "Pd 84%, P 16%"}, {"frequency_cm-1": 307, "symmetry": "E2g", "kinetic_energy_and_motion": "P 84%, Pd 16%; stretches Pd–P"}], "optical_modes_by_where_symmetry_allows_them": {"Raman": "2E2g", "infrared": "2A2u + 2E1u", "neither Raman nor infrared": "2B1g + B2u + E2u"}}, "ground_state": {"method": "r²SCAN", "program": "dft", "energy_above_hull_meV_per_atom": 0, "magnetic_order": "ferromagnetic"}, "notes_on_the_results": {"notes": ["In r²SCAN the crystal has no gap, so any laser would be in resonance.", "A separate calculation of its harmonic spectrum, by frozen waves, found no imaginary mode at its own wavevectors.", "The remaining notes are on the crystal's structure and ground state.", "Learned potentials relaxed some other structures of this formula and put them higher, and DFT didn't calculate them, so one may still be lower."]}, "run_times": {"this_property": ["r²SCAN finite-difference Γ-point phonons with their ground state (6 atoms, 1,008 k-points, spin-polarised): 3.4 min on 16 vCPUs (Intel Xeon)."]}}